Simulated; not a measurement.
{"formula": "HfRhAuZn", "space_group": "I-4m2", "property": "Bader charges", "method": {"name": "r²SCAN, with Bader's analysis of the density", "program": "our DFT code", "known_error": "In our tests on over 100 crystals, our DFT code's and VASP's mean charges of an element differed by 0.01 e in the median, and by about 0.3 e at most, in perchlorates, where our DFT code's match a calculation with all the electrons."}, "notes": ["A Bader charge is not an oxidation state: in a salt it's usually smaller, and in an alloy it also counts how the atoms share the space.", "Our own script averages the atoms' charges, and gives any maximum of the density on a bond between two like atoms of a non-metal or metalloid to those atoms.", "Electrons between the atoms, as in an electride, count as an atom's unless the density has a maximum there.", "The values leave out spin–orbit coupling."], "structure": {"cell": {"a": 4.053, "c": 7.811}, "sites": [["Hf", "2a", 0, 0, 0], ["Rh", "2c", 0, 0.5, 0.25], ["Au", "2d", 0, 0.5, 0.75], ["Zn", "2b", 0, 0, 0.5]], "relaxed_in": "r²SCAN", "starting_structure": "a calculated one from the Alexandria database"}, "values": {"mean_charges_e": {"Hf": 1.75, "Rh": -0.83, "Au": -1.07, "Zn": 0.15}, "mean_basin_volumes_Å3": {"Hf": 12.7, "Rh": 18.4, "Au": 20.4, "Zn": 12.7}}, "ground_state": {"method": "r²SCAN", "program": "our DFT code", "energy_above_hull_meV_per_atom": 75, "magnetic_order": "none"}, "notes_on_the_results": {"notes": ["The remaining notes are on the crystal's structure and ground state.", "Spin–orbit coupling takes the ground state's density of states at the Fermi level from 0.12 to 0.07 per eV per atom."]}, "run_times": {"this_property": ["Our DFT code, r²SCAN single point with Bader charges (4 atoms, 3,456 k-points): 59 s on 4 vCPUs (Intel Xeon)."]}}